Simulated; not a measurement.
{"material": "amorphous SiO₂/largely crystalline HfO₂ with an oxide layer of 75% Ge and 25% Y", "family": "dipole layers between amorphous silica and largely crystalline hafnia", "design": {"dopant": "Ge", "codopant": "Y", "share": 25}, "added_cations_1e14_per_cm2": {"Ge": 5.44, "Y": 1.81}, "method": "Learned potentials made this structure. NEP89 quenched the two films, and PET-MAD relaxed them, and then, with every mass set to 25 u, melted the middle of the stack at 5000 K, held it at 3200 K for 4.5 ps, cooled it to 1400 K in 9 ps and then to 100 K, and relaxed it. r²SCAN at 500 eV (PAW, Γ point, dipole correction) then relaxed it for up to 12 steps, towards 0.12 eV/Å. Atoms tagged 0 stayed where the potentials put them, and those tagged 2 moved as one body. The undoped stacks' and crystalline oxides' values were calculated beforehand in the DFT code, with the same PAW files. A threshold shift is the vacuum step of a blank, which is the same stack with a layer of HfO₂, less this stack's.", "check_against_measurements": "This method missed its check: for six elements, differences between mean shifts were 0.32 V off, where 0.25 was allowed and predicting no change gives 0.44. That supports a large change's direction, and not its size. The other quantities are unchecked. No measured shift was compared for Ge. Measured with Y alone, in other stacks: −0.14 V for 0.1 nm of its oxide, and −0.22 V for 0.7 nm (Zheng et al., IEEE Transactions on Electron Devices, 2022).", "limits": "There is no silicon channel, gate metal or fixed charge, and the layer was put at the interface by hand. The potentials have no explicit long-range electrostatics. PET-MAD's energies favour large dipoles more than r²SCAN's do, so it probably exaggerates differences between layers. The slab's free faces can set its gap. The melt's height is fixed by an assumed volume for each oxide, which the added thickness mostly repeats.", "note": "This is one small glass. Its step scatters from glass to glass by 0.6 to 1.2 V, depending on the layer, so only the mean of many is a prediction. A state's shares are as the DFT code divides it among the atoms, and another division would give other shares.", "zero_of_the_shifts": "The blank only adds HfO₂ to HfO₂, which should shift nothing, yet its vacuum step lies 0.26 ± 0.05 V from that of the stack with no layer, for an unknown cause. So the zero of these shifts is unsure by about that much, and those from the blank were mostly more negative than the measured ones. This layer's mean shift is negative from the blank and positive from the stack with no layer, so the calculation doesn't show which way it moves a threshold.", "threshold_shift_of_all_cells_V": {"mean": -0.084, "standard_error": 0.071, "cells": 126, "mean_from_the_stack_with_no_layer": 0.177}, "r2SCAN": {"vacuum_step_hafnia_less_silica_eV": -0.711, "slab_gap_eV": 3.534, "highest_filled_state_shares": {"O": 0.95, "Si": 0.0, "Hf": 0.05, "Ge": 0.0, "Y": 0.0}, "lowest_empty_state_shares": {"O": 0.62, "Si": 0.04, "Hf": 0.06, "Ge": 0.23, "Y": 0.04}, "threshold_shift_V": -0.908, "largest_force_left_eV_per_angstrom": 0.091, "dopants": {"Ge": {"effective_coordination_number": 4.05, "oxygen_bond_angstrom": 1.763, "share_of_its_oxygens_on_Si": 0.4, "share_of_its_oxygens_on_Hf": 0.45}, "Y": {"effective_coordination_number": 4.54, "oxygen_bond_angstrom": 2.219, "share_of_its_oxygens_on_Si": 0.8, "share_of_its_oxygens_on_Hf": 0.1}}, "Si_O_Si_bridges": 38, "oxygens_on_one_Si": 20, "O_O_bonds": 0}, "structure_from_the_learned_potentials": {"cell_angstrom": [10.5, 10.5, 29.0], "elements": "O O O O O O Si Si O Si Si O Si Si O O O Si O O O O O Si O Si O O O O O O Si O O Si Si Si O Si O O O O Si O O O Si O O Si Si Si O Si O O O Si O Si O O O Si O O O Si O O O Hf O Hf O O Hf O O O O O Hf Hf O O O O O O Hf O Hf O O O O Hf O O O O O O Hf Hf Hf Hf O O Hf O O O Hf Hf O O O Hf O O O Hf Hf Hf O Hf O O O Hf Hf O O Hf O O O O O Hf O Ge Ge O O O O O O Y O O Ge O O Ge O O Ge Ge O Y O", "tags": "01001011010111000000111110000110010111011001010100001110001000111111111121122112221212221211211211112221111212112222212221212222212112111211211111111111111111111111111", "positions_angstrom": [[6.141, 8.973, 7.31], [9.333, 6.037, 11.231], [9.391, 1.949, 9.07], [10.166, 5.298, 6.264], [0.632, 7.733, 9.997], [6.963, 2.756, 8.423], [8.333, 3.216, 9.2], [9.411, 1.423, 12.392], [1.742, 6.793, 5.492], [4.408, 8.658, 10.456], [8.683, 5.002, 6.87], [9.008, 0.435, 11.149], [9.657, 4.157, 15.405], [1.37, 0.68, 16.799], [5.403, 3.307, 6.465], [3.148, 7.397, 7.669], [1.824, 9.548, 7.993], [3.17, 6.574, 6.264], [3.683, 3.306, 8.443], [4.172, 9.455, 9.06], [5.929, 9.108, 10.951], [5.768, 3.192, 14.378], [5.272, 8.625, 13.731], [3.891, 3.035, 10.053], [4.484, 7.04, 10.212], [0.199, 6.823, 6.014], [8.494, 9.266, 6.586], [4.538, 7.1, 5.536], [6.724, 8.22, 5.015], [4.849, 1.913, 10.646], [0.031, 4.843, 16.592], [7.877, 6.436, 6.649], [0.592, 8.653, 8.58], [10.203, 4.774, 13.983], [10.077, 9.801, 9.064], [9.051, 0.425, 9.523], [10.498, 7.198, 11.416], [1.44, 0.481, 13.937], [7.638, 0.006, 8.824], [7.789, 5.762, 11.639], [5.75, 6.03, 14.922], [3.407, 5.007, 6.516], [8.854, 4.558, 8.444], [1.206, 6.371, 12.234], [5.357, 8.448, 5.953], [9.686, 2.571, 15.54], [4.016, 9.436, 6.295], [2.371, 2.886, 10.633], [8.147, 7.855, 5.804], [7.968, 3.675, 6.185], [6.979, 1.038, 6.477], [7.304, 10.127, 7.298], [1.647, 2.664, 12.041], [5.29, 5.695, 9.908], [1.495, 9.366, 14.081], [4.506, 4.257, 7.432], [0.11, 7.644, 7.416], [5.345, 5.358, 8.345], [4.602, 4.433, 10.695], [3.329, 9.028, 7.744], [9.567, 7.525, 5.036], [6.842, 2.643, 6.813], [7.938, 3.483, 10.721], [7.356, 7.034, 12.561], [3.344, 8.819, 11.635], [5.515, 2.002, 15.588], [1.967, 3.948, 12.999], [8.101, 10.115, 15.57], [6.818, 5.863, 10.368], [1.141, 5.26, 13.446], [9.974, 8.291, 12.484], [0.04, 2.499, 11.899], [10.354, 3.638, 23.983], [8.548, 8.818, 19.518], [1.83, 4.545, 18.64], [10.352, 10.329, 22.458], [5.103, 9.21, 22.17], [6.622, 5.259, 20.247], [5.33, 6.806, 19.879], [5.102, 6.488, 21.971], [5.103, 3.959, 22.161], [6.851, 3.639, 23.981], [3.244, 2.207, 19.695], [8.602, 9.214, 22.165], [5.337, 1.636, 19.891], [6.852, 5.077, 22.451], [10.355, 6.445, 23.923], [10.35, 1.195, 23.935], [6.942, 0.227, 20.402], [1.602, 9.209, 22.166], [0.078, 5.165, 20.288], [3.445, 5.751, 20.313], [1.602, 7.736, 23.555], [3.921, 7.995, 18.841], [3.313, 3.278, 17.855], [8.604, 3.964, 22.169], [8.547, 0.139, 18.418], [10.458, 0.013, 16.442], [3.692, 7.434, 15.92], [9.765, 6.909, 17.412], [5.11, 1.238, 21.974], [8.603, 6.491, 21.968], [3.35, 8.885, 23.985], [7.051, 2.736, 20.045], [10.327, 7.678, 19.288], [9.852, 7.595, 15.484], [7.05, 4.244, 18.641], [1.603, 2.49, 23.56], [10.388, 3.969, 18.643], [5.102, 7.738, 23.558], [5.186, 3.353, 18.558], [5.5, 0.605, 14.728], [10.355, 5.075, 22.452], [3.353, 6.442, 23.927], [1.607, 6.486, 21.969], [10.351, 8.886, 23.982], [3.352, 10.323, 22.457], [9.632, 9.08, 14.312], [6.852, 6.445, 23.926], [6.853, 8.887, 23.984], [8.604, 1.244, 21.974], [1.515, 1.123, 19.871], [1.604, 3.957, 22.165], [4.994, 0.289, 18.438], [3.354, 3.636, 23.982], [3.354, 5.075, 22.452], [8.602, 7.741, 23.553], [5.104, 2.491, 23.556], [3.355, 1.194, 23.926], [8.647, 1.457, 19.927], [1.599, 1.237, 21.977], [1.456, 6.912, 17.556], [1.988, 1.06, 15.344], [6.853, 10.329, 22.459], [8.684, 1.193, 16.67], [10.268, 10.422, 20.329], [7.232, 4.651, 12.782], [8.603, 2.491, 23.56], [2.196, 1.302, 12.775], [8.789, 5.315, 18.333], [6.857, 1.196, 23.934], [0.004, 2.478, 20.046], [1.945, 6.152, 14.576], [1.607, 6.321, 19.743], [6.832, 2.043, 16.508], [6.735, 4.684, 14.488], [2.451, 6.188, 16.322], [3.081, 10.22, 20.341], [5.796, 6.09, 17.838], [8.262, 8.044, 17.777], [10.301, 0.563, 13.562], [4.135, 2.232, 16.344], [3.415, 4.808, 16.548], [6.397, 2.636, 11.982], [8.072, 1.877, 13.08], [7.609, 9.455, 13.436], [3.712, 9.689, 18.765], [2.203, 10.239, 17.893], [1.328, 2.041, 17.76], [6.508, 8.51, 12.454], [8.729, 2.754, 18.194], [6.061, 8.59, 16.304], [5.383, 6.988, 16.38], [6.464, 9.648, 14.948], [8.09, 4.691, 15.566], [3.08, 8.003, 13.556], [6.8, 8.05, 20.086]]}, "structure_after_r2SCAN": {"cell_angstrom": [10.5, 10.5, 29.0], "elements": "O O O O O O Si Si O Si Si O Si Si O O O Si O O O O O Si O Si O O O O O O Si O O Si Si Si O Si O O O O Si O O O Si O O Si Si Si O Si O O O Si O Si O O O Si O O O Si O O O Hf O Hf O O Hf O O O O O Hf Hf O O O O O O Hf O Hf O O O O Hf O O O O O O Hf Hf Hf Hf O O Hf O O O Hf Hf O O O Hf O O O Hf Hf Hf O Hf O O O Hf Hf O O Hf O O O O O Hf O Ge Ge O O O O O O Y O O Ge O O Ge O O Ge Ge O Y O", "tags": "01001011010111000000111110000110010111011001010100001110001000111111111121122112221212221211211211112221111212112222212221212222212112111211211111111111111111111111111", "positions_angstrom": [[6.141, 8.973, 7.31], [9.385, 6.181, 11.207], [9.391, 1.949, 9.07], [10.166, 5.298, 6.264], [0.719, 7.761, 9.962], [6.963, 2.756, 8.423], [8.334, 3.209, 9.197], [9.414, 1.624, 12.34], [1.742, 6.793, 5.492], [4.471, 8.704, 10.448], [8.683, 5.002, 6.87], [9.075, 0.529, 11.158], [9.766, 4.508, 15.371], [1.57, 1.097, 16.743], [5.403, 3.307, 6.465], [3.148, 7.397, 7.669], [1.824, 9.548, 7.993], [3.17, 6.574, 6.264], [3.683, 3.306, 8.443], [4.172, 9.455, 9.06], [5.986, 9.21, 10.885], [5.843, 3.496, 14.352], [5.344, 8.946, 13.689], [3.897, 3.113, 10.067], [4.569, 7.088, 10.228], [0.199, 6.823, 6.014], [8.494, 9.266, 6.586], [4.538, 7.1, 5.536], [6.724, 8.22, 5.015], [4.81, 1.984, 10.706], [0.189, 5.196, 16.511], [7.877, 6.436, 6.649], [0.592, 8.653, 8.58], [10.256, 5.146, 13.943], [10.077, 9.801, 9.064], [9.057, 0.434, 9.531], [10.57, 7.312, 11.387], [1.484, 0.749, 13.898], [7.638, 0.006, 8.824], [7.844, 5.964, 11.629], [5.886, 6.344, 14.818], [3.407, 5.007, 6.516], [8.854, 4.558, 8.444], [1.294, 6.541, 12.187], [5.357, 8.448, 5.953], [9.83, 2.921, 15.42], [4.016, 9.436, 6.295], [2.366, 3.128, 10.614], [8.147, 7.855, 5.804], [7.968, 3.675, 6.185], [6.979, 1.038, 6.477], [7.304, 10.127, 7.298], [1.631, 2.885, 12.009], [5.361, 5.743, 9.899], [1.537, 9.635, 14.047], [4.506, 4.257, 7.432], [0.11, 7.644, 7.416], [5.345, 5.358, 8.345], [4.686, 4.484, 10.695], [3.329, 9.028, 7.744], [9.567, 7.525, 5.036], [6.842, 2.643, 6.813], [7.932, 3.438, 10.709], [7.384, 7.237, 12.508], [3.411, 8.91, 11.612], [5.632, 2.299, 15.551], [1.976, 4.127, 13.015], [8.27, 10.459, 15.461], [6.898, 5.919, 10.335], [1.237, 5.498, 13.434], [10.045, 8.46, 12.386], [0.024, 2.722, 11.849], [10.602, 4.128, 23.888], [8.75, 9.294, 19.468], [2.055, 4.987, 18.523], [10.601, 10.819, 22.362], [5.351, 9.7, 22.075], [6.836, 5.708, 20.145], [5.554, 7.251, 19.788], [5.35, 6.978, 21.876], [5.352, 4.449, 22.066], [7.099, 4.129, 23.885], [3.488, 2.658, 19.623], [8.851, 9.704, 22.069], [5.576, 2.067, 19.79], [7.101, 5.567, 22.356], [10.603, 6.935, 23.827], [10.599, 1.685, 23.839], [7.197, 0.675, 20.309], [1.85, 9.699, 22.07], [0.333, 5.641, 20.189], [3.683, 6.172, 20.221], [1.85, 8.226, 23.459], [4.086, 8.413, 18.772], [3.532, 3.687, 17.789], [8.852, 4.454, 22.073], [8.741, 0.593, 18.353], [10.64, 0.443, 16.477], [3.832, 7.78, 15.842], [9.932, 7.359, 17.383], [5.358, 1.728, 21.878], [8.851, 6.981, 21.873], [3.598, 9.375, 23.889], [7.276, 3.19, 19.955], [10.54, 8.156, 19.214], [9.972, 7.917, 15.411], [7.26, 4.687, 18.544], [1.851, 2.98, 23.464], [10.615, 4.418, 18.563], [5.35, 8.228, 23.462], [5.428, 3.745, 18.419], [5.61, 0.905, 14.681], [10.603, 5.565, 22.356], [3.601, 6.932, 23.831], [1.855, 6.976, 21.873], [10.599, 9.376, 23.886], [3.601, 10.813, 22.361], [9.722, 9.32, 14.171], [7.1, 6.935, 23.83], [7.101, 9.377, 23.888], [8.852, 1.734, 21.878], [1.748, 1.569, 19.785], [1.853, 4.447, 22.069], [5.242, 0.688, 18.354], [3.602, 4.126, 23.886], [3.602, 5.565, 22.356], [8.85, 8.231, 23.458], [5.352, 2.981, 23.46], [3.603, 1.684, 23.83], [8.882, 1.934, 19.829], [1.847, 1.727, 21.881], [1.626, 7.303, 17.46], [2.127, 1.374, 15.239], [7.101, 10.819, 22.363], [8.845, 1.552, 16.575], [10.515, 10.896, 20.23], [7.359, 4.832, 12.756], [8.851, 2.981, 23.465], [2.205, 1.511, 12.681], [9.003, 5.764, 18.286], [7.105, 1.686, 23.838], [0.243, 2.936, 19.942], [2.097, 6.388, 14.525], [1.86, 6.782, 19.648], [6.972, 2.349, 16.427], [6.847, 4.958, 14.454], [2.608, 6.511, 16.266], [3.339, 10.684, 20.25], [6.0, 6.484, 17.748], [8.463, 8.52, 17.728], [10.345, 0.82, 13.531], [4.248, 2.541, 16.299], [3.692, 5.219, 16.482], [6.369, 2.8, 12.009], [8.068, 2.015, 13.053], [7.702, 9.653, 13.366], [3.934, 10.118, 18.677], [2.429, 10.672, 17.824], [1.577, 2.48, 17.666], [6.553, 8.724, 12.427], [8.948, 3.194, 18.076], [6.253, 8.89, 16.212], [5.524, 7.31, 16.27], [6.62, 9.976, 14.88], [8.182, 4.998, 15.569], [3.173, 8.289, 13.577], [7.002, 8.504, 20.012]]}, "run_times": ["melt and quench of 2 cells with the learned potential PET-MAD, 64 runs (167 atoms): 2,322 to 6,673 s each on 4 vCPUs (AMD EPYC, Intel Xeon).", "r²SCAN relaxation, 127 runs (167 atoms): 107 to 737 s each on 16 vCPUs (AMD EPYC, Intel Xeon).", "HSE06 single point, 4 runs (167 atoms): 471 to 529 s each on 16 vCPUs (AMD EPYC)."]}